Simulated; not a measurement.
{"formula": "CuHgPaTe3", "space_group": "P2_1/m", "property": "relaxed structure and formation energy", "method": {"name": "r²SCAN+rVV10", "program": "dft", "known_error": "On compounds of Pa to Cm in our tests, with or without rVV10, it missed over 50 measured formation enthalpies by 0.07 to 0.08 eV per atom and 147 volumes by 2.2% on average. Its competing phases and elements may have used any of our builds. Put on one zero, their energies agreed within 0.13 meV per atom in nine of ten, but about one magnetic run in fifty ended in another state."}, "notes": ["The values with spin–orbit coupling rest on a further run, with no atom moved. All the others leave it out. With Pa to Cm we haven't tested the coupling's effect on the formation energy against measurement, and it can differ much between functionals and between programs.", "The hull is built from a list of measured and predicted phases of these elements, in the same method. Most of those were relaxed by a learned potential and then loosely by DFT, which in a few left the potential's cell as it was.", "In our tests the cohesive energies of 22 transition metals missed by 0.4 eV per atom on average, and a compound carries its elements' errors in proportion.", "In our tests the cohesive energies of Th to Cm missed by up to 1 eV per atom.", "A label such as Te1 counts that element's sites, in the structure's order.", "Our list of phases has no other structure of this formula, so none was compared.", "Few compounds of Pa have been made, so a missing competing phase is likelier than usual.", "Protactinium has no stable isotope, so this crystal is radioactive.", "Its two gaps alone don't show whether spin–orbit coupling has inverted the bands.", "r²SCAN+rVV10 puts Cu's and Ag's filled d levels too high, so such a compound's gap is typically 0.6 to 1.1 eV too narrow, and can close.", "With spin–orbit coupling a gap in r²SCAN+rVV10 is usually too narrow, unless the bands are inverted, so it needn't be nearer the real one than the gap without."], "caution": "Some of these results are doubtful; see the notes after them.", "structure": {"cell": {"a": 9.818, "b": 4.206, "c": 10.073, "beta": 111.5}, "sites": [["Cu", "2e", 0.0901, 0.25, 0.109], ["Hg", "2e", 0.2178, 0.25, 0.7534], ["Pa", "2e", 0.69, 0.25, 0.665], ["Te", "2e", 0.1116, 0.25, 0.375], ["Te", "2e", 0.5382, 0.25, 0.3369], ["Te", "2e", 0.8026, 0.25, 0.9757]], "relaxed_in": "r²SCAN+rVV10", "before_relaxation": {"source": "a calculated one from the Alexandria database", "space_group": "P2_1/m", "cell": {"a": 10.71, "b": 4.244, "c": 10.826, "beta": 117.06}, "sites": [["Cu", "2e", 0.0906, 0.25, 0.0992], ["Hg", "2e", 0.2185, 0.25, 0.7388], ["Pa", "2e", 0.6871, 0.25, 0.6702], ["Te", "2e", 0.1298, 0.25, 0.3579], ["Te", "2e", 0.5289, 0.25, 0.348], ["Te", "2e", 0.8094, 0.25, 0.9738]]}}, "values": {"formation_energy_eV_per_atom": -0.512, "energy_above_hull_meV_per_atom": 76, "cohesive_energy_eV_per_atom": 3.72, "band_gap_eV": 0.4, "gap_is_direct": true, "least_direct_gap_eV": 0.4, "density_g_per_cm3": 7.53, "volume_Å3_per_atom": 32.25, "magnetic_order": "none", "formation_energy_with_spin_orbit_eV_per_atom": -0.515, "band_gap_with_spin_orbit_eV": 0.25, "least_direct_gap_with_spin_orbit_eV": 0.34, "dimensions_of_bonding": 3, "is_polar": false, "nearest_neighbours_Å": {"Cu–Te": 2.61, "Pa–Te": 2.91, "Hg–Te": 3.51}, "neighbours": {"Cu": "4 Te (1 at 2.61, 2 at 2.63 and 1 at 2.64 Å), 2 Cu at 3.09 Å and 2 Pa at 3.27 Å [CuTe₄ tetrahedron, angles 101 to 116°]", "Hg": "7 Te at 3.51 to 3.67 Å", "Pa": "6 Te at 2.91 to 3.09 Å and 2 Cu at 3.27 Å [PaTe₆ octahedron, angles 86 to 98°]", "Te1": "1 Cu at 2.61 Å, 2 Pa at 2.99 Å and 3 Hg (1 at 3.56 and 2 at 3.67 Å)", "Te2": "3 Pa (2 at 3.07 and 1 at 3.09 Å) and 2 Hg at 3.55 Å", "Te3": "3 Cu (2 at 2.63 and 1 at 2.64 Å), 1 Pa at 2.91 Å and 2 Hg at 3.51 Å"}, "lowest_mixture_of_other_formulas": [{"formula": "PaTe3", "space_group": "P2_1/m", "share_of_atoms": 0.667, "formation_energy_eV_per_atom": -0.881, "structure_is_by_analogy": true}, {"formula": "Cu", "share_of_atoms": 0.167}, {"formula": "Hg", "share_of_atoms": 0.167}], "energy_above_that_mixture_meV_per_atom": 76}, "notes_on_the_results": {"notes": ["DFT reaches this structure both by itself and after a learned potential has taken the relaxation's first steps. No distortion of lower symmetry was looked for, except any that an order of spins or orbitals brings, so the crystal may be unstable against one.", "With a gap as narrow as this crystal's, r²SCAN+rVV10 can put the wrong valley lowest, as it does in Ge.", "Through its 4 Te, Cu shares edges with 2 Cu, 3 Hg and 2 Pa, and corners with 2 Cu (Cu–Te–Cu 106°), 3 Hg and 1 Pa. Through its 7 Te, Hg shares faces with 2 Hg, edges with 3 Cu, 2 Hg and 4 Pa, and corners with 3 Cu and 6 Pa. Through its 6 Te, Pa shares edges with 2 Cu, 4 Hg and 4 Pa, and corners with 1 Cu and 6 Hg.", "The formation energy is relative to fcc Cu, solid Hg, tetragonal Pa and trigonal Te.", "No moments survive from a start with parallel spins.", "The band gap is direct, at a point near k = (0.26, 0, −0.35). The valence bands are as high at Γ, to within 0.01 eV. Here k is in the reciprocal axes of the conventional cell."]}, "run_times": {"relaxation_and_ground_state": ["The learned potential PET-MAD, first guess at the structure, which DFT may not use (12 atoms): 12 s on 4 vCPUs (AMD EPYC).", "r²SCAN+rVV10 single point, 3 runs (12 atoms): from 23 s (36 k-points) to 39 s (24 k-points, spin-polarised) on 4 vCPUs (Intel Xeon), summing to 99 s.", "r²SCAN+rVV10 single point, 2 runs (12 atoms, 128 k-points): 14 to 16 s each on 16 vCPUs (Intel Xeon).", "r²SCAN+rVV10 relaxation, 5 runs (12 atoms): from 12 s (24 k-points, 7 steps) to 20 s (40 k-points, 10 steps) on 16 vCPUs (Intel Xeon), summing to 71 s.", "r²SCAN+rVV10 single point with band energies, 3 runs (12 atoms, 60 k-points): from 12 s (bands at 10 k-points) to 24 s (bands at 120 k-points) on 16 vCPUs (Intel Xeon), summing to 59 s.", "r²SCAN+rVV10+SOC single point with band energies, 2 runs (12 atoms, 36 k-points): 27 s (bands at 14 k-points) and 33 s (with a search for the band edges over many further k-points) on 16 vCPUs (Intel Xeon).", "Together these used 66 vCPU-minutes."]}}